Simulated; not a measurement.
{"material": "amorphous Al₀.₈Zn₀.₂O₁.₄ on 4H-SiC", "family": "amorphous insulators on GaN and silicon carbide", "design": {"channel": "4H-SiC", "host": "Al", "guest": "Zn", "share": 0.2, "nitrogen": 0}, "what": "one cell of amorphous Al₀.₈Zn₀.₂O₁.₄", "formula": "Al44Zn11O77", "method": "Quenched from the melt with the learned potential PET-MAD, which also gave the vibrations, and relaxed with its cell in r²SCAN (our DFT code). The gap with vibrations is from one snapshot, so its difference from the gap at rest is noisy. A gap is at Γ. It passes over one filled level for every 20 anions, and up to as many empty ones that are spread over fewer than ten atoms. Our DFT code is version 0.2.0, and VASP is version 6.6.1, in our patched build r10. PET-MAD gives forces in two ways, as the gradient of its energy and by a quicker direct prediction, which needn't agree with it. This cell was quenched with the gradient, and the glasses in the method's own check against measurements with the direct forces. The optical permittivity is from r²SCAN in VASP.", "check_against_measurements": {"summary": "Barriers for holes were compared with 18 photoemission values from three groups, mostly of simple oxides on GaN. A change of insulator within one group's values was 0.63 eV off, against 1.03 eV for predicting no change, but among the metal oxides alone it was hardly better than predicting no change. Barriers for electrons failed the same check (1.6 eV off, no better than no change), and oxynitrides, the interface's own dipole and the other properties are unchecked.", "properties": {"barrier for holes": {"bar": "missed, with an error in a change of 0.63 eV, where 0.5 was allowed and predicting no change gives 1.03", "least_change_taken_as_resolved": "0.65 eV"}}, "failed": {"barrier for electrons": "an error in a change of 1.63 eV, against a bar of 0.50 and 1.60 for predicting no change"}}, "known_limit": "Against 12 measured cases on GaN and SiC, ten of this method's conduction edges were within about 0.8 eV, as often high as low. MgO's was about 3 eV too low, and that of an oxide of Al and Ti 1.5 eV too high. So a change in the barrier for electrons between insulators was no better than predicting none.", "caveats": ["By our own rule, a cell is partly crystallised if its cations' strongest Bragg peak is over half a perfect crystal's. Glassy ones have 0.15 to 0.4 of it, and some lie between.", "The hybrid's gaps of these glasses can miss those of real films by about 2 eV either way. Silica's is 9.9 eV against a measured 8.9 (Afanas'ev and Stesmans, 2000), and MgO's barriers on GaN are 2.3 eV for holes and 0.1 for electrons, against a measured 1.2 and 2.8 (Supardan and colleagues, 2019)."], "quench_ps": 14.4, "partly_crystallised": false, "density_g_cm3": 3.278, "optical_permittivity_zz": 2.773, "gap_ev": {"r2scan": 3.597, "hse06": 4.762, "dielectric_dependent_pbe0": 6.626, "dielectric_dependent_pbe0_with_vibrations": 6.481}, "cations": {"Al": {"anions_around": 4.273, "median_bond_angstrom": 1.781}, "Zn": {"anions_around": 3.909, "median_bond_angstrom": 1.987}}, "largest_force_left_ev_angstrom": 0.022, "structure_from_learned_potential": {"lattice_angstrom": [[11.653, 0.0, 0.0], [0.0, 11.653, 0.0], [0.0, 0.0, 11.653]], "sites_fractional": [["Zn", 0.3724, 0.2217, 0.2431], ["O", 0.1577, 0.9633, 0.3919], ["Al", 0.7583, 0.9184, 0.2298], ["Al", 0.7679, 0.2572, 0.9916], ["O", 0.1226, 0.712, 0.8674], ["O", 0.0282, 0.0042, 0.6025], ["Al", 0.0781, 0.6786, 0.5727], ["O", 0.1512, 0.9485, 0.1412], ["O", 0.5246, 0.6409, 0.0248], ["O", 0.8234, 0.8603, 0.6651], ["Al", 0.0235, 0.5259, 0.3492], ["Zn", 0.1372, 0.8431, 0.7744], ["Al", 0.1662, 0.2839, 0.3146], ["O", 0.8433, 0.0439, 0.2584], ["O", 0.9327, 0.6459, 0.5998], ["O", 0.2325, 0.5708, 0.0421], ["Al", 0.1668, 0.5826, 0.8055], ["Al", 0.4079, 0.5151, 0.7441], ["O", 0.9643, 0.0081, 0.0284], ["O", 0.7875, 0.036, 0.5213], ["Zn", 0.4923, 0.205, 0.7245], ["Al", 0.9235, 0.3481, 0.1822], ["Al", 0.5869, 0.6956, 0.5869], ["O", 0.1524, 0.8051, 0.6129], ["Zn", 0.1747, 0.3827, 0.7035], ["Al", 0.8169, 0.7326, 0.5748], ["Al", 0.3828, 0.5352, 0.5287], ["O", 0.3587, 0.8892, 0.4906], ["O", 0.3047, 0.7897, 0.0312], ["O", 0.85, 0.3151, 0.879], ["Al", 0.1025, 0.3698, 0.9825], ["Al", 0.6962, 0.3434, 0.3403], ["O", 0.9217, 0.8471, 0.2208], ["O", 0.2702, 0.7844, 0.2908], ["Al", 0.5759, 0.3761, 0.8822], ["O", 0.1569, 0.2569, 0.4676], ["O", 0.2429, 0.0451, 0.6128], ["O", 0.4706, 0.1814, 0.3732], ["O", 0.9928, 0.4575, 0.4829], ["Al", 0.2555, 0.4751, 0.1691], ["O", 0.3165, 0.6406, 0.4459], ["O", 0.4418, 0.4428, 0.8711], ["O", 0.6386, 0.3305, 0.4879], ["O", 0.3158, 0.4538, 0.6384], ["O", 0.7336, 0.1117, 0.989], ["Zn", 0.6842, 0.4828, 0.1466], ["Al", 0.84, 0.072, 0.0995], ["Al", 0.2074, 0.9268, 0.5252], ["O", 0.8676, 0.227, 0.1086], ["O", 0.3142, 0.6129, 0.8081], ["Al", 0.8989, 0.2518, 0.7525], ["Al", 0.2569, 0.1922, 0.5741], ["Al", 0.6286, 0.7029, 0.3521], ["O", 0.9171, 0.6155, 0.2839], ["Al", 0.9488, 0.4969, 0.6421], ["Al", 0.6764, 0.9613, 0.9548], ["Al", 0.009, 0.308, 0.5023], ["O", 0.696, 0.9888, 0.7952], ["O", 0.6582, 0.5341, 0.8596], ["Zn", 0.8722, 0.481, 0.9418], ["O", 0.0838, 0.6608, 0.4249], ["Zn", 0.9132, 0.6592, 0.1203], ["O", 0.1352, 0.9941, 0.8367], ["O", 0.7725, 0.2101, 0.6754], ["O", 0.5912, 0.3495, 0.7286], ["Al", 0.1089, 0.0807, 0.7047], ["Al", 0.3938, 0.7792, 0.3903], ["O", 0.9006, 0.5418, 0.794], ["O", 0.5314, 0.9788, 0.0239], ["O", 0.4895, 0.5846, 0.6325], ["Al", 0.6984, 0.337, 0.6261], ["Al", 0.7078, 0.0702, 0.6604], ["O", 0.5732, 0.8343, 0.6531], ["Al", 0.5021, 0.9311, 0.1792], ["Al", 0.0186, 0.8894, 0.1165], ["O", 0.6642, 0.364, 0.0113], ["O", 0.7048, 0.194, 0.3283], ["O", 0.0967, 0.2093, 0.9816], ["O", 0.778, 0.5985, 0.0444], ["O", 0.5172, 0.216, 0.8911], ["O", 0.7867, 0.4568, 0.6336], ["O", 0.9008, 0.8216, 0.4682], ["Zn", 0.293, 0.9511, 0.0429], ["O", 0.7099, 0.6747, 0.4856], ["Al", 0.039, 0.0824, 0.9196], ["O", 0.9819, 0.4266, 0.06], ["Al", 0.6936, 0.837, 0.7515], ["Al", 0.9021, 0.9418, 0.5624], ["O", 0.3657, 0.9822, 0.2102], ["Zn", 0.3849, 0.5732, 0.9614], ["Zn", 0.4167, 0.7043, 0.1362], ["O", 0.2253, 0.353, 0.0711], ["O", 0.5167, 0.7235, 0.4528], ["Al", 0.4889, 0.4844, 0.2911], ["O", 0.8026, 0.4055, 0.2522], ["O", 0.1312, 0.4424, 0.8562], ["Al", 0.4755, 0.1275, 0.006], ["Al", 0.7563, 0.5511, 0.7491], ["O", 0.0368, 0.3597, 0.2829], ["Al", 0.1787, 0.7084, 0.0114], ["Al", 0.2085, 0.6587, 0.343], ["Al", 0.5772, 0.141, 0.2724], ["O", 0.7603, 0.9292, 0.0812], ["O", 0.109, 0.558, 0.6656], ["O", 0.3969, 0.2445, 0.5827], ["O", 0.5724, 0.3648, 0.2569], ["Al", 0.8876, 0.7559, 0.3341], ["O", 0.1777, 0.2212, 0.6995], ["O", 0.0461, 0.7462, 0.0727], ["Al", 0.2184, 0.1983, 0.0736], ["O", 0.5627, 0.0868, 0.6261], ["O", 0.7382, 0.7887, 0.2989], ["O", 0.9097, 0.2229, 0.4394], ["O", 0.2038, 0.1693, 0.2213], ["O", 0.5018, 0.1762, 0.1456], ["Al", 0.8196, 0.1192, 0.3912], ["O", 0.4969, 0.795, 0.2534], ["O", 0.3834, 0.5522, 0.2084], ["O", 0.152, 0.5478, 0.2599], ["Al", 0.2314, 0.9372, 0.2683], ["O", 0.3216, 0.1115, 0.0056], ["O", 0.9836, 0.3384, 0.657], ["Al", 0.4864, 0.2946, 0.4714], ["O", 0.6165, 0.9938, 0.2559], ["Zn", 0.4783, 0.9521, 0.5835], ["O", 0.6776, 0.7992, 0.9014], ["O", 0.4478, 0.4402, 0.4333], ["Al", 0.6566, 0.6557, 0.9579], ["O", 0.2897, 0.3646, 0.2816], ["O", 0.7124, 0.6835, 0.6944], ["O", 0.9786, 0.1321, 0.7907], ["O", 0.6092, 0.5767, 0.2755]]}, "structure_after_r2scan": {"lattice_angstrom": [[11.783, -0.243, 0.071], [-0.243, 11.769, 0.183], [0.071, 0.183, 11.473]], "sites_fractional": [["Zn", 0.3783, 0.2426, 0.2377], ["O", 0.1666, 0.9649, 0.391], ["Al", 0.7317, 0.9304, 0.2393], ["Al", 0.7716, 0.2535, 0.9889], ["O", 0.132, 0.7061, 0.8624], ["O", 0.0149, 0.0176, 0.6002], ["Al", 0.0785, 0.6884, 0.5758], ["O", 0.1542, 0.9501, 0.1357], ["O", 0.5218, 0.6343, 0.0199], ["O", 0.8277, 0.8536, 0.6723], ["Al", 0.0177, 0.5576, 0.3573], ["Zn", 0.1332, 0.8462, 0.7799], ["Al", 0.1686, 0.266, 0.3151], ["O", 0.833, 0.041, 0.2676], ["O", 0.9338, 0.646, 0.5927], ["O", 0.23, 0.5701, 0.0461], ["Al", 0.1715, 0.5797, 0.8001], ["Al", 0.4049, 0.5043, 0.7445], ["O", 0.9611, 0.0081, 0.0302], ["O", 0.7775, 0.0327, 0.5268], ["Zn", 0.4928, 0.2047, 0.724], ["Al", 0.9271, 0.3361, 0.188], ["Al", 0.5877, 0.6932, 0.5918], ["O", 0.1513, 0.8141, 0.6159], ["Zn", 0.1615, 0.376, 0.6997], ["Al", 0.8188, 0.7308, 0.5796], ["Al", 0.3834, 0.5297, 0.5259], ["O", 0.366, 0.8875, 0.4917], ["O", 0.3051, 0.7915, 0.0276], ["O", 0.8588, 0.3162, 0.8776], ["Al", 0.1065, 0.3653, 0.9847], ["Al", 0.6994, 0.3405, 0.3394], ["O", 0.9245, 0.8469, 0.2107], ["O", 0.2728, 0.7875, 0.2923], ["Al", 0.5787, 0.3745, 0.8817], ["O", 0.1532, 0.2515, 0.4712], ["O", 0.2375, 0.0458, 0.6121], ["O", 0.4655, 0.1903, 0.3727], ["O", 0.9913, 0.4619, 0.4734], ["Al", 0.2507, 0.4739, 0.1749], ["O", 0.3255, 0.6376, 0.441], ["O", 0.4431, 0.4338, 0.8738], ["O", 0.639, 0.3311, 0.4865], ["O", 0.3095, 0.449, 0.6375], ["O", 0.7411, 0.1082, 0.9811], ["Zn", 0.6935, 0.4744, 0.1419], ["Al", 0.8393, 0.0678, 0.1006], ["Al", 0.2204, 0.928, 0.5233], ["O", 0.8647, 0.2214, 0.111], ["O", 0.3183, 0.6022, 0.8081], ["Al", 0.9013, 0.2527, 0.7492], ["Al", 0.2558, 0.1937, 0.578], ["Al", 0.6343, 0.6997, 0.3594], ["O", 0.9096, 0.6325, 0.2922], ["Al", 0.9506, 0.4971, 0.6375], ["Al", 0.6754, 0.963, 0.9544], ["Al", 0.0057, 0.3124, 0.4778], ["O", 0.6967, 0.9841, 0.7941], ["O", 0.6588, 0.5279, 0.864], ["Zn", 0.8902, 0.4779, 0.9436], ["O", 0.0932, 0.6743, 0.4263], ["Zn", 0.9044, 0.6768, 0.122], ["O", 0.1248, 0.9941, 0.8371], ["O", 0.7705, 0.212, 0.6788], ["O", 0.5939, 0.3519, 0.7253], ["Al", 0.1016, 0.0809, 0.7018], ["Al", 0.4002, 0.781, 0.3873], ["O", 0.9021, 0.5444, 0.7939], ["O", 0.5302, 0.9828, 0.0211], ["O", 0.4882, 0.5785, 0.6307], ["Al", 0.7021, 0.3372, 0.6246], ["Al", 0.7034, 0.0735, 0.6636], ["O", 0.5772, 0.8283, 0.6587], ["Al", 0.4957, 0.9318, 0.1736], ["Al", 0.0233, 0.8899, 0.1084], ["O", 0.6697, 0.3548, 0.0093], ["O", 0.6961, 0.1925, 0.3266], ["O", 0.1008, 0.2073, 0.9829], ["O", 0.78, 0.5987, 0.045], ["O", 0.5233, 0.2151, 0.8887], ["O", 0.7919, 0.4568, 0.6345], ["O", 0.8982, 0.8291, 0.4702], ["Zn", 0.2933, 0.951, 0.0352], ["O", 0.7107, 0.6714, 0.4915], ["Al", 0.0371, 0.0853, 0.9194], ["O", 0.9896, 0.4181, 0.0651], ["Al", 0.6967, 0.833, 0.7559], ["Al", 0.8951, 0.9452, 0.5654], ["O", 0.3653, 0.9827, 0.2021], ["Zn", 0.3832, 0.5591, 0.9639], ["Zn", 0.4184, 0.7035, 0.1271], ["O", 0.2292, 0.352, 0.0717], ["O", 0.5232, 0.7334, 0.4541], ["Al", 0.4957, 0.4904, 0.2865], ["O", 0.8106, 0.4024, 0.2517], ["O", 0.1289, 0.4404, 0.854], ["Al", 0.4747, 0.1281, 0.0049], ["Al", 0.7589, 0.5464, 0.752], ["O", 0.034, 0.3178, 0.2914], ["Al", 0.1804, 0.706, 0.0097], ["Al", 0.2157, 0.6574, 0.3431], ["Al", 0.5666, 0.1423, 0.2742], ["O", 0.747, 0.9327, 0.0898], ["O", 0.1086, 0.5638, 0.6611], ["O", 0.3969, 0.2453, 0.5867], ["O", 0.5799, 0.3749, 0.2525], ["Al", 0.8816, 0.7724, 0.3338], ["O", 0.1783, 0.2172, 0.7051], ["O", 0.0486, 0.7492, 0.0647], ["Al", 0.2243, 0.196, 0.0697], ["O", 0.5601, 0.0853, 0.6295], ["O", 0.7346, 0.7999, 0.3067], ["O", 0.8845, 0.2335, 0.4493], ["O", 0.2185, 0.1639, 0.2198], ["O", 0.5003, 0.1818, 0.1433], ["Al", 0.8078, 0.1218, 0.3957], ["O", 0.4923, 0.7959, 0.2448], ["O", 0.3835, 0.5488, 0.2071], ["O", 0.1459, 0.5462, 0.2676], ["Al", 0.2336, 0.9368, 0.2643], ["O", 0.3231, 0.113, 0.9974], ["O", 0.9881, 0.3423, 0.6505], ["Al", 0.4871, 0.298, 0.4731], ["O", 0.5994, 0.9974, 0.2627], ["Zn", 0.4868, 0.9445, 0.5866], ["O", 0.68, 0.7965, 0.908], ["O", 0.4515, 0.4406, 0.4308], ["Al", 0.6574, 0.6498, 0.9594], ["O", 0.2825, 0.3646, 0.2867], ["O", 0.7129, 0.6787, 0.7001], ["O", 0.9762, 0.135, 0.7914], ["O", 0.6129, 0.5854, 0.2729]]}, "run_times": ["r²SCAN and HSE06 on the channel's crystal in our DFT code (8 atoms): 8 s on 16 vCPUs (Intel Xeon).", "melt and quench of the insulator on the channel with PET-MAD, 10 runs (300 atoms): 749 to 1,697 s each on 16 vCPUs (AMD EPYC, Intel Xeon).", "r²SCAN relaxation of the stack in our DFT code, 10 runs (396 atoms): 155 to 373 s each on 16 vCPUs (AMD EPYC, Intel Xeon).", "melt, quench and vibrations of the glass with PET-MAD, on its energy's gradient, 6 runs (132 atoms): 2,473 to 5,121 s each on 4 vCPUs (AMD EPYC, Intel Xeon).", "r²SCAN relaxation of the glass in our DFT code, 6 runs (132 atoms): 145 to 935 s each on 16 vCPUs (AMD EPYC, Intel Xeon).", "levels of the glass in our DFT code, once with HSE06 and twice with dielectric-dependent PBE0, 6 runs (132 atoms): 199 to 347 s each on 16 vCPUs (AMD EPYC, Intel Xeon)."]}